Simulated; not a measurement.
{"formula": "CsHgBr3", "space_group": "C2/c", "property": "Bader charges", "method": {"name": "r²SCAN+rVV10, with Bader's analysis of the density", "program": "our DFT code", "known_error": "In our tests on over 100 crystals, our DFT code's and VASP's mean charges of an element differed by 0.01 e in the median, and by about 0.3 e at most, in perchlorates, where our DFT code's match a calculation with all the electrons."}, "notes": ["Sites are numbered by element in the order of the structure's list, and are given only where an element's atoms differ by 0.05 e or more.", "A Bader charge is not an oxidation state: in a salt it's usually smaller, and in an alloy it also counts how the atoms share the space.", "Our own script averages the atoms' charges, and gives any maximum of the density on a bond between two like atoms of a non-metal or metalloid to those atoms.", "The values leave out spin–orbit coupling.", "The remaining notes are on the crystal's structure and ground state.", "The gap of a halide in r²SCAN+rVV10 is typically 25 to 35% too narrow, by our tests."], "structure": {"cell": {"a": 23.465, "b": 7.893, "c": 14.179, "beta": 124.77}, "sites": [["Cs", "4c", 0.25, 0.25, 0], ["Cs", "8f", 0.0898, 0.2244, 0.187], ["Hg", "4e", 0, 0.7445, 0.25], ["Hg", "8f", 0.1636, 0.2421, 0.5799], ["Br", "4d", 0.25, 0.25, 0.5], ["Br", "8f", 0.0762, 0.0188, 0.9334], ["Br", "8f", 0.0828, 0.4808, 0.4554], ["Br", "8f", 0.0927, 0.2975, 0.714], ["Br", "8f", 0.2458, 0.0562, 0.7526]], "relaxed_in": "r²SCAN+rVV10", "starting_structure": "a calculated one from the Materials Project"}, "values": {"mean_charges_e": {"Cs": 0.87, "Hg": 0.71, "Br": -0.53}, "charges_of_unlike_sites_e": {"Br1": -0.62, "Br2": -0.62, "Br3": -0.48, "Br4": -0.47, "Br5": -0.49}, "mean_basin_volumes_Å3": {"Cs": 41.1, "Hg": 22.1, "Br": 38.7}}, "ground_state": {"method": "r²SCAN+rVV10", "program": "our DFT code", "energy_above_hull_meV_per_atom": 0, "magnetic_order": "none"}, "run_times": {"this_property": ["Our DFT code, r²SCAN+rVV10 single point with Bader charges (30 atoms, 45 k-points): 39 s on 16 vCPUs (AMD EPYC)."]}}